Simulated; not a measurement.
{"formula": "Y2RuIr", "space_group": "Fm-3m", "property": "Mössbauer parameters", "of": {"nucleus": "193Ir"}, "method": {"name": "r²SCAN", "program": "dft", "known_error": "In our tests its isomer shifts missed 7 measured ones by 0.12 mm/s on average, of a range of 2.5, but none was in an alloy."}, "notes": ["The parameters are for atoms at rest. They are calculated with harder PAW data than usual. Velocities are for the γ ray of 73 keV.", "The isomer shift is against Ir metal, from the density at the nucleus by a straight line that is fitted to the measured shifts of 7 sites. So few sites make the known error itself unsure, and five of them are complex ions, which we calculated in salts of our own choice.", "The values leave out spin–orbit coupling."], "structure": {"cell": {"a": 6.803}, "sites": [["Y", "8c", 0.25, 0.25, 0.25], ["Ru", "4a", 0, 0, 0], ["Ir", "4b", 0.5, 0.5, 0.5]], "relaxed_in": "r²SCAN", "starting_structure": "a calculated one from the Materials Project"}, "values": {"sites": {"Ir": {"isomer_shift_mm_per_s": 1.35, "quadrupole_splitting_mm_per_s": 0}}}, "ground_state": {"method": "r²SCAN", "program": "dft", "energy_above_hull_meV_per_atom": 31, "magnetic_order": "none"}, "notes_on_the_results": {"notes": ["By Löwdin's projections, Ir's d orbitals hold 8.11 electrons. These counts move charge from anions to cations, so they compare only between sites with like neighbours, and to about 0.03 electron."]}, "run_times": {"this_property": ["r²SCAN single point with electric field gradients, 2 runs (4 atoms, 800 eV cutoff): 34 s (17×17×17 k-mesh) and 55 s (23×23×23 k-mesh) on 4 vCPUs.", "r²SCAN single point (4 atoms, 14×14×14 k-mesh): 10 s on 4 vCPUs (AMD EPYC).", "Together these used 6.6 vCPU-minutes."]}}